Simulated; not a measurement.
{"formula": "C9H10O3", "space_group": "P2_1", "property": "band gap", "method": {"name": "HSE06, without phonons or spin–orbit coupling, but for the values that name the coupling", "program": "dft", "known_error": "In our tests on crystals of molecules or rare-gas atoms, HSE06's gap was 2 to 4.6 eV narrower than our G₀W₀'s and 3.8 narrower than one measured band gap, though 0.3 above one edge of absorption."}, "notes": ["Coordinates of k are in the reciprocal axes of the conventional cell."], "values": {"band_gap_eV": 4.56, "gap_type": "indirect", "valence_top_at": "zone-boundary point k = (0.5, 0, 0)", "conduction_bottom_at": "Γ", "least_direct_gap_eV": 4.61, "least_direct_gap_at": "Γ", "band_gap_with_spin_orbit_eV": 4.56}, "structure": {"cell": {"a": 8.449, "b": 4.727, "c": 9.889, "beta": 91.33}, "sites": [["C", "2a", 0.0095, 0, 0.1671], ["C", "2a", 0.0282, 0.6862, 0.36], ["C", "2a", 0.053, 0.3942, 0.714], ["C", "2a", 0.1548, 0.8984, 0.1245], ["C", "2a", 0.1715, 0.5845, 0.315], ["C", "2a", 0.2362, 0.6902, 0.1969], ["C", "2a", 0.2805, 0.699, 0.7245], ["C", "2a", 0.3755, 0.5931, 0.8466], ["C", "2a", 0.3909, 0.8215, 0.6205], ["H", "2a", 0.0229, 0.107, 0.5478], ["H", "2a", 0.0506, 0.6609, 0.8925], ["H", "2a", 0.204, 0.9864, 0.0333], ["H", "2a", 0.2023, 0.8674, 0.7597], ["H", "2a", 0.2326, 0.4211, 0.3729], ["H", "2a", 0.3474, 0.6078, 0.1616], ["H", "2a", 0.3203, 0.9012, 0.5351], ["H", "2a", 0.4275, 0.2706, 0.9535], ["H", "2a", 0.459, 0.9943, 0.6654], ["H", "2a", 0.4714, 0.6588, 0.5845], ["O", "2a", 0.1921, 0.481, 0.6596], ["O", "2a", 0.3584, 0.3244, 0.8738], ["O", "2a", 0.4621, 0.7557, 0.9102]], "relaxed_in": "r²SCAN+rVV10", "starting_structure": "a measured one from the Crystallography Open Database"}, "ground_state": {"method": "r²SCAN+rVV10", "program": "dft", "energy_above_hull_meV_per_atom": 180, "band_gap_eV": 3.67, "magnetic_order": "none"}, "notes_on_the_results": {"notes": ["Spin–orbit coupling doesn't change the gap in r²SCAN on this structure, and so is taken not to change HSE06's.", "The remaining notes are on the crystal's structure and ground state.", "Its volume ends 5% smaller than in the measured structure from which it began. The calculation leaves out thermal and zero-point expansion."]}, "run_times": {"this_property": ["HSE06 single point with band energies (44 atoms, 18 k-points, bands at 6 k-points): 31 s on 16 vCPUs (AMD EPYC).", "r²SCAN single point (44 atoms, 24 k-points): 14 s on 4 vCPUs (AMD EPYC).", "r²SCAN single point (44 atoms, 96 k-points): 42 s on 16 vCPUs (Intel Xeon).", "r²SCAN single point with band energies, 2 runs (44 atoms, 24 k-points): 9 s (bands at 27 k-points) and 21 s (bands at 72 k-points) on 16 vCPUs (AMD EPYC).", "r²SCAN+SOC single point with band energies (44 atoms, 24 k-points, with a search for the band edges over many further k-points): 1.9 min on 16 vCPUs (AMD EPYC).", "Together these used 59 vCPU-minutes.", "Of these, the runs added for a study of the band edges with spin–orbit coupling (methods run: r²SCAN, r²SCAN+SOC) used 50 vCPU-minutes.", "A calculation may also rest on runs that weren't added for it."]}}